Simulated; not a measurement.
{"formula": "NaLiIrF6", "space_group": "P-31c", "property": "Mössbauer parameters", "of": {"nucleus": "193Ir"}, "method": {"name": "r²SCAN", "program": "dft", "known_error": "These runs use the DFT code's usual PAW data, as the ground state did."}, "notes": ["The hyperfine field rests on the calculated magnetic order, leaves out its orbital and dipolar parts, which can be as large, and isn't given as a value. It has hardly been tested at this nucleus, and may be several times off.", "Spin–orbit coupling is left out, which can move the gradients at and beside Ir. In our tests it moved some heavy elements' by next to nothing, and Bi's in Bi₂Se₃ by over half.", "The gradients are those of the magnetic state, whose order, uneven filling of the orbitals or slight distortion can give a site a gradient or an asymmetry that the structure's symmetry forbids.", "The gradient at Ir depends on how its open d shell is filled, which spin–orbit coupling, left out here, can change. In our tests on four salts of Fe with nearly degenerate d orbitals, the splittings were mostly 1.6 to 3 times too large.", "The remaining notes are on the crystal's structure and ground state.", "The magnetic orders were compared without spin–orbit coupling, which is strong on Ir, and can change which is lowest.", "r²SCAN can choose the wrong magnetic order, or give one to a crystal that really has none."], "caution": "The crystal's structure or ground state is in some doubt; see the notes after the results.", "values": {"sites": {"Ir": {"isomer_shift_mm_per_s": -1.64, "quadrupole_splitting_mm_per_s": 6.96, "Vzz_1e21_V_per_m2": 45.1, "asymmetry": 0, "Vzz_axis": "along c", "contact_hyperfine_field_T": null}}}, "structure": {"cell": {"a": 5.189, "c": 9.748}, "sites": [["Na", "2b", 0, 0, 0], ["Li", "2c", "1/3", "2/3", 0.25], ["Ir", "2d", "2/3", "1/3", 0.25], ["F", "12i", 0.013, 0.3589, 0.6409]], "relaxed_in": "r²SCAN", "starting_structure": "a calculated one from the Alexandria database"}, "ground_state": {"method": "r²SCAN", "program": "dft", "energy_above_hull_meV_per_atom": 11, "magnetic_order": "ferromagnetic", "kind_of_order_is_decided_in_this_method": false}, "notes_on_the_results": {"notes": ["The parameters are for atoms at rest. Velocities are for the γ ray of 73 keV. The splitting has the sign of eQVzz, for the ground level's tabulated quadrupole moment Q of +751 mb (Stone, IAEA, INDC(NDS)-0833, 2021).", "At Ir the calculation gives a contact hyperfine field of −36.2 T, counted as positive along the crystal's net spin moment.", "By Löwdin's projections in the DFT code, Ir's d orbitals hold 6.71 electrons, and dxy + dx²−y² − (dxz + dyz)/2 − dz² is +0.46, with z along the axis of Vzz. These counts move charge from anions to cations, so they compare only between sites with like neighbours, and to about 0.03 electron. A positive imbalance makes Vzz more positive, but uneven p orbitals, which aren't counted, often outweigh it.", "The isomer shift is against Ir metal, from the density at the nucleus by a straight line that is fitted to the measured shifts of 7 sites. So few sites make the known error itself unsure, and five of them are complex ions, which we calculated in salts of our own choice.", "The remaining notes are on the crystal's structure and ground state.", "The magnetic order is undecided, since the lowest states are too close to rank with confidence.", "Without a U, the gap in r²SCAN of a compound with moments on an open d shell can be several times too narrow.", "We don't give the band gap with spin–orbit coupling, which is in doubt."]}, "run_times": {"this_property": ["r²SCAN single point with electric field gradients (18 atoms, 196 k-points, spin-polarised): 4.9 min on 4 vCPUs (Intel Xeon).", "r²SCAN single point (18 atoms, 196 k-points, spin-polarised): 27 s on 16 vCPUs (Intel Xeon).", "Together these used 27 vCPU-minutes."]}}